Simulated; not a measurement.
{"formula": "BaIrV2O8", "space_group": "P-3", "property": "orbital make-up of the electronic states", "method": {"name": "r²SCAN, with Löwdin's projections of the states", "program": "our DFT code", "known_error": "In our tests on 61 crystals, our DFT code and VASP agreed within 0.05 eV on a centre and 1 point on a share nine times in ten, but another choice of orbitals often changes a share by 10 to 60% of itself, and typically moves a centre by 0.1 eV, or by 0.3 for an early metal's d and 0.7 for a metal's p."}, "notes": ["Our DFT code projects the states on free atoms' orbitals, made orthogonal by Löwdin's method, and our own script averages over energy, so counts and shares are approximate.", "A shell's centre is the mean energy of the middle 80% of its filled states, over all its element's atoms, and its marks are the means around their 10% and 90% points. Its count includes its share of the bonds, so a formally empty shell has one too.", "What a shell has below the lowest energy that is counted, as in the 2s bands of N, O and F, is left out, so its count can be short.", "Energies are from the valence-band top, and states are counted down to −12 eV, or −17 for Ba 5p. A shell may have gaps between its marks, so its centre is a mean and needn't be a level. Weight in a distant band can pull a mark far out, and the centre too.", "The shares of the highest filled and the lowest empty state are means over any states that are degenerate with them. Those within 0.3 eV can differ, since a flatter band nearby can outweigh that state.", "The rest of the states lies in shells that aren't named, such as most elements' outer s, or in no orbital, as between the atoms. Most metals' empty p shells aren't projected on, so their neighbours' counts and shares take in part of that weight.", "The empty d shell of Ba is projected on for the shares, and not for the counts.", "The d shell of Ba is wide enough to take in part of the neighbours' states, so its weight in the filled states can be too high.", "These states are calculated without spin–orbit coupling, which would split Ba 5p and Ir 5d, and could mix or swap the make-up of the band edges.", "The remaining notes are on the crystal's structure and ground state.", "The ground state's two gaps alone don't show whether spin–orbit coupling has inverted the bands.", "The magnetic orders were compared without spin–orbit coupling, which is strong on Ir, and can change which is lowest.", "r²SCAN can choose the wrong magnetic order, or give one to a crystal that really has none."], "caution": "The crystal's structure or ground state is in some doubt; see the notes after the results.", "structure": {"cell": {"a": 5.269, "c": 7.353}, "sites": [["Ba", "1a", 0, 0, 0], ["Ir", "1b", 0, 0, 0.5], ["V", "2d", "1/3", "2/3", 0.2706], ["O", "2d", "1/3", "2/3", 0.0459], ["O", "6g", 0.0616, 0.3189, 0.3352]], "relaxed_in": "r²SCAN", "starting_structure": "a calculated one from the Alexandria database"}, "values": {"filled_shells": {"Ba 5p": {"electrons_per_atom": 5.9, "centre_eV": -11.86, "lower_mark_eV": -11.9, "upper_mark_eV": -11.4}, "Ir 5d": {"electrons_per_atom": 6.5, "centre_eV": -3.68, "lower_mark_eV": -7.1, "upper_mark_eV": -0.2}, "V 3d": {"electrons_per_atom": 3.0, "centre_eV": -4.43, "lower_mark_eV": -6.5, "upper_mark_eV": -2.1}, "O 2p": {"electrons_per_atom": 4.8, "centre_eV": -3.81, "lower_mark_eV": -6.4, "upper_mark_eV": -1.9}}, "shares_within_0.3_eV_of_the_valence_band_top_percent": {"Ir 5d": 54, "O 2p": 35, "V 3d": 8, "Ba 5d": 1, "the rest": 2}, "shares_within_0.3_eV_of_the_conduction_band_bottom_percent": {"Ir 5d": 55, "O 2p": 32, "V 3d": 10, "Ba 5d": 1, "the rest": 2}, "shares_of_the_highest_filled_state_percent": {"Ir 5d": 54, "O 2p": 34, "V 3d": 8, "Ba 5d": 1, "the rest": 3}, "shares_of_the_lowest_empty_state_percent": {"Ir 5d": 52, "O 2p": 33, "V 3d": 13, "Ba 5d": 1, "the rest": 2}}, "ground_state": {"method": "r²SCAN", "program": "our DFT code", "energy_above_hull_meV_per_atom": 59, "magnetic_order": "antiferromagnetic", "kind_of_order_is_decided_in_this_method": false}, "notes_on_the_results": {"notes": ["The highest energy at which Ba 5p holds most of the states is −11.74 eV, and the next band begins 4.50 eV above that.", "The remaining notes are on the crystal's structure and ground state.", "The magnetic order is undecided, since the lowest states are too close to rank with confidence.", "Without a U, the gap in r²SCAN of a compound with moments on an open d shell can be several times too narrow.", "Spin–orbit coupling takes the ground state's largest spin moment from 0.45 to 0.17 μB."]}, "run_times": {"this_property": ["Our DFT code, r²SCAN single point with density of states, 2 runs (24 atoms, 147 k-points, 576-point k-mesh for the density of states, spin-polarised): 2.5 to 2.6 min each on 16 vCPUs (AMD EPYC).", "Of these, the runs added for the analysis of the shells (methods run: r²SCAN) used 42 vCPU-minutes.", "Of these, the runs added for the analysis of the band edges (methods run: r²SCAN) used 40 vCPU-minutes.", "A calculation may also rest on runs that weren't added for it."]}}